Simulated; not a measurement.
{"formula": "Ba8Pt3P", "space_group": "R-3m", "property": "one free layer's structure and bands, and the energy to peel it off the crystal", "method": {"name": "r²SCAN+rVV10", "program": "dft", "known_error": "In our tests its exfoliation energies lay within the wide scatter of measurements for three crystals and 35% under the one measurement for a fourth, and of gapless layers only graphene has been compared, whose work function it put 0.3 eV too low."}, "notes": ["The layer's values leave out spin–orbit coupling.", "The layer was relaxed with about 14 Å of vacuum between its images, keeping its symmetry, and wasn't tested for distortions or unstable vibrations. Its cell is converged to about 0.3% by its stress, with any steps made between relaxations in fixed cells.", "The space group and the ground state are the bulk crystal's, as are the sizes of the errors in the later notes, though their warnings about the method hold for the layer too."], "caution": "Some of these results are doubtful; see the notes after them.", "values": {"exfoliation_energy_meV_per_Å2": 34.6, "exfoliation_energy_meV_per_atom": 211, "exfoliation_energy_from_a_better_stacking_meV_per_Å2": 34.9, "layer_band_gap_eV": 0.0, "layer_states_at_fermi_level_per_eV_per_atom": 1.23, "layer_work_function_eV": 2.6, "layer_magnetic_order": "none", "layer_thickness_between_outermost_nuclei_Å": 3.34, "layer_strain_when_freed_percent": 0.5, "layer_spacing_in_the_crystal_Å": 7.51, "shortest_contact_between_layers_Å": 4.93}, "structure": {"free_layer": {"layer_group_in_its_standard_setting": "p-3m1", "cell": {"a": 9.241, "b": 9.241, "gamma": 120.0}, "columns": ["element", "x", "y", "height_Å"], "atoms": [["Ba", 0.6667, 0.3333, -1.67], ["Ba", 0.1678, 0.3355, -1.616], ["Ba", 0.1678, 0.8322, -1.616], ["Ba", 0.6645, 0.8322, -1.616], ["Ba", 0.3355, 0.1678, 1.616], ["Ba", 0.8322, 0.1678, 1.616], ["Ba", 0.8322, 0.6645, 1.616], ["Ba", 0.3333, 0.6667, 1.67], ["Pt", 0.0, 0.5, 0.0], ["Pt", 0.5, 0.0, 0.0], ["Pt", 0.5, 0.5, 0.0], ["P", 0.0, 0.0, 0.0]], "relaxed_in": "r²SCAN+rVV10"}, "bulk_crystal": {"cell": {"a": 9.194, "c": 22.523}, "sites": [["Ba", "6c", 0, 0, 0.2426], ["Ba", "18h", 0.1659, 0.8341, 0.0933], ["Pt", "9d", 0.5, 0, 0.5], ["P", "3b", 0, 0, 0.5]], "relaxed_in": "r²SCAN+rVV10", "starting_structure": "a calculated one from the Alexandria database"}}, "ground_state": {"method": "r²SCAN+rVV10", "program": "dft", "energy_above_hull_meV_per_atom": 45, "magnetic_order": "none"}, "notes_on_the_results": {"notes": ["Those differ slightly, which adds to the error of any difference between the runs, and can by itself fail a check.", "By an estimate from runs of rigid layers, the crystal would gain 0.2 meV/Å² by sliding its layers to another stacking.", "The shortest contact between the crystal's layers is Ba–Ba, which may be partly a chemical bond, unlike those in the van der Waals crystals of our tests."]}, "run_times": {"this_property": ["r²SCAN+rVV10 single point, 8 runs (12 atoms, 324 k-points): 15 to 49 s each on 16 vCPUs (AMD EPYC), summing to 4.1 min.", "r²SCAN+rVV10 single point, 2 runs (12 atoms, 36 k-points, cell with vacuum): 60 to 65 s each on 4 vCPUs (AMD EPYC).", "r²SCAN+rVV10 single point, 2 runs (12 atoms, 36 k-points, spin-polarised, cell with vacuum): 2.4 to 3.8 min each on 16 vCPUs (AMD EPYC).", "r²SCAN+rVV10 relaxation in a fixed cell, 3 runs (12 atoms, 36 k-points, cell with vacuum, 4 steps): 61 to 72 s each on 16 vCPUs (AMD EPYC), summing to 3.2 min.", "r²SCAN+rVV10 single point with band energies (12 atoms, 36 k-points, bands at 46 k-points, cell with vacuum): 46 s on 16 vCPUs (AMD EPYC).", "Together these used 4.0 vCPU-hours."]}}